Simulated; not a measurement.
{"material": "amorphous SiO₂/largely crystalline HfO₂ with an oxide layer of Na", "family": "dipole layers between amorphous silica and largely crystalline hafnia", "design": {"dopant": "Na", "codopant": null, "share": 50}, "added_cations_1e14_per_cm2": {"Na": 7.26}, "method": "Learned potentials made this structure. NEP89 quenched the two films, and PET-MAD relaxed them, and then, with every mass set to 25 u, melted the middle of the stack at 5000 K, held it at 3200 K for 4.5 ps, cooled it to 1400 K in 9 ps and then to 100 K, and relaxed it. r²SCAN at 500 eV (PAW, Γ point, dipole correction) then relaxed it for up to 12 steps, towards 0.12 eV/Å. Atoms tagged 0 stayed where the potentials put them, and those tagged 2 moved as one body. The undoped stacks' and crystalline oxides' values were calculated beforehand in the DFT code, with the same PAW files. A threshold shift is the vacuum step of a blank, which is the same stack with a layer of HfO₂, less this stack's.", "check_against_measurements": "This method missed its check: for six elements, differences between mean shifts were 0.32 V off, where 0.25 was allowed and predicting no change gives 0.44. That supports a large change's direction, and not its size. The other quantities are unchecked. No measured shift was compared for Na.", "limits": "There is no silicon channel, gate metal or fixed charge, and the layer was put at the interface by hand. The potentials have no explicit long-range electrostatics. PET-MAD's energies favour large dipoles more than r²SCAN's do, so it probably exaggerates differences between layers. The slab's free faces can set its gap. The melt's height is fixed by an assumed volume for each oxide, which the added thickness mostly repeats.", "note": "This is one small glass. Its step scatters from glass to glass by 0.6 to 1.2 V, depending on the layer, so only the mean of many is a prediction. A state's shares are as the DFT code divides it among the atoms, and another division would give other shares.", "zero_of_the_shifts": "The blank only adds HfO₂ to HfO₂, which should shift nothing, yet its vacuum step lies 0.26 ± 0.05 V from that of the stack with no layer, for an unknown cause. So the zero of these shifts is unsure by about that much, and those from the blank were mostly more negative than the measured ones.", "threshold_shift_of_all_cells_V": {"mean": -1.595, "standard_error": 0.097, "cells": 127, "mean_from_the_stack_with_no_layer": -1.33}, "r2SCAN": {"vacuum_step_hafnia_less_silica_eV": -0.233, "slab_gap_eV": 3.265, "highest_filled_state_shares": {"O": 0.92, "Si": 0.01, "Hf": 0.04, "Na": 0.03}, "lowest_empty_state_shares": {"O": 0.61, "Si": 0.28, "Hf": 0.0, "Na": 0.11}, "threshold_shift_V": -0.869, "largest_force_left_eV_per_angstrom": 0.107, "dopants": {"Na": {"effective_coordination_number": 3.95, "oxygen_bond_angstrom": 2.352, "share_of_its_oxygens_on_Si": 0.7, "share_of_its_oxygens_on_Hf": 0.48}}, "Si_O_Si_bridges": 42, "oxygens_on_one_Si": 12, "O_O_bonds": 0}, "structure_from_the_learned_potentials": {"cell_angstrom": [10.5, 10.5, 28.0], "elements": "O Si O Si O O Si Si O Si O Si O O O O Si O O O O Si Si O O O Si O O O O O Si O O O O Si O O O O Si O O Si Si Si O O O Si O O Si O O O O O O Si Si O O O O O Si Si Si Si O O O O O Hf O Hf O Hf O O O O Hf O O O Hf O O O Hf Hf O O O O O Hf O O O Hf O O O O O Hf Hf Hf Hf Hf Hf O O Hf O O O O Hf Hf O Hf O O Hf O Hf O O O O Hf Hf Hf O O O O O Na O Na Na Na Na O O Na Na Na", "tags": "110001111000001110101000011001101010100010010100000011001001111111111100121211121111221212211211111221221222122112122122212212122222111122121211111111111111", "positions_angstrom": [[4.022, 5.399, 17.254], [8.269, 1.534, 12.744], [5.775, 4.204, 5.5], [0.482, 7.724, 6.143], [7.397, 4.171, 7.51], [3.109, 4.012, 9.921], [6.25, 1.128, 10.32], [3.488, 7.373, 15.196], [7.76, 3.014, 13.336], [7.151, 4.893, 6.063], [1.87, 5.605, 8.378], [2.647, 4.184, 8.389], [4.549, 8.046, 6.401], [10.038, 4.964, 7.374], [6.814, 2.44, 9.543], [5.682, 4.987, 10.277], [6.111, 6.588, 9.899], [0.224, 9.252, 5.598], [7.445, 7.621, 9.686], [6.677, 8.81, 7.514], [6.95, 1.209, 11.739], [1.114, 0.074, 6.051], [10.056, 5.0, 5.743], [2.691, 8.866, 8.304], [0.391, 0.531, 7.419], [0.783, 5.668, 12.384], [4.322, 4.312, 10.966], [0.072, 7.45, 7.718], [1.223, 1.496, 5.27], [10.255, 6.066, 9.92], [9.771, 1.757, 12.091], [8.544, 4.627, 5.239], [3.522, 1.46, 11.489], [0.797, 4.043, 5.263], [4.212, 2.946, 11.846], [3.434, 2.932, 5.554], [6.765, 10.241, 9.648], [5.918, 7.465, 7.032], [4.088, 4.281, 7.653], [10.306, 6.548, 5.261], [4.605, 7.238, 13.911], [8.363, 1.619, 7.604], [0.286, 5.98, 8.399], [0.219, 3.647, 10.605], [2.669, 10.062, 6.104], [7.979, 4.632, 13.352], [9.507, 0.617, 8.227], [7.537, 9.067, 8.859], [5.611, 6.534, 8.324], [2.092, 7.518, 6.091], [8.942, 9.605, 8.331], [4.738, 3.371, 6.457], [8.23, 0.327, 13.72], [10.046, 1.196, 9.65], [7.131, 2.637, 7.994], [1.788, 3.089, 7.516], [8.773, 5.017, 11.959], [5.706, 2.26, 7.227], [6.842, 6.506, 6.095], [6.512, 5.52, 13.221], [4.6, 1.104, 10.199], [0.866, 2.242, 15.835], [5.211, 6.366, 12.684], [5.599, 7.263, 11.34], [4.002, 5.412, 12.139], [2.457, 8.632, 15.104], [3.766, 0.391, 12.58], [1.895, 1.61, 10.998], [0.277, 2.039, 10.855], [10.295, 5.098, 11.315], [1.808, 2.898, 5.879], [3.081, 8.616, 6.739], [2.149, 8.026, 18.261], [2.033, 9.045, 22.757], [7.072, 2.913, 16.945], [5.533, 9.043, 22.753], [5.532, 7.972, 18.79], [0.272, 6.724, 18.461], [9.054, 7.964, 19.007], [3.784, 2.645, 22.319], [0.055, 0.088, 17.306], [3.856, 1.361, 18.58], [7.422, 0.163, 17.218], [1.742, 3.451, 15.173], [3.786, 4.115, 20.928], [7.286, 4.114, 20.938], [5.531, 4.08, 17.671], [2.042, 6.602, 22.702], [7.388, 8.128, 16.98], [0.283, 4.118, 20.941], [7.283, 2.641, 22.324], [0.022, 8.108, 16.851], [5.539, 0.216, 18.968], [9.033, 6.601, 22.709], [3.848, 6.926, 18.566], [0.147, 1.491, 18.711], [3.642, 10.352, 17.217], [5.596, 10.062, 15.288], [1.999, 5.48, 18.94], [2.037, 3.794, 22.749], [7.287, 1.389, 20.738], [5.628, 9.451, 17.062], [3.792, 6.643, 20.743], [0.276, 1.392, 20.743], [0.239, 5.288, 16.932], [5.536, 5.232, 21.226], [0.281, 9.363, 20.944], [7.286, 6.641, 20.747], [7.15, 5.405, 17.105], [3.782, 9.363, 20.937], [9.031, 3.792, 22.757], [8.884, 4.172, 16.932], [2.249, 4.508, 16.858], [3.785, 7.894, 22.33], [1.756, 9.539, 16.778], [0.283, 7.897, 22.337], [9.033, 5.233, 21.233], [2.009, 0.56, 19.123], [5.535, 1.349, 22.689], [7.284, 7.893, 22.333], [3.782, 1.388, 20.738], [8.968, 0.24, 19.184], [7.286, 9.361, 20.939], [5.535, 6.599, 22.703], [8.97, 9.312, 17.575], [0.282, 2.645, 22.327], [5.583, 2.692, 19.073], [5.534, 10.477, 21.22], [0.286, 6.644, 20.752], [9.031, 9.044, 22.761], [2.032, 10.48, 21.226], [5.531, 3.791, 22.75], [7.282, 6.804, 18.619], [9.781, 2.619, 15.816], [8.607, 5.088, 14.769], [9.048, 5.462, 18.913], [2.032, 1.353, 22.694], [9.032, 10.481, 21.227], [7.299, 1.602, 18.618], [2.037, 5.234, 21.227], [3.797, 2.929, 17.256], [9.03, 1.35, 22.7], [9.058, 2.778, 18.525], [5.621, 5.455, 19.175], [1.532, 0.815, 15.505], [0.264, 6.279, 14.68], [1.219, 2.686, 17.478], [5.999, 10.018, 13.159], [3.594, 0.423, 14.726], [3.662, 0.407, 8.31], [7.421, 1.367, 15.382], [2.588, 6.016, 15.289], [4.424, 7.72, 16.5], [1.422, 8.256, 9.896], [2.361, 4.54, 13.408], [6.928, 6.777, 15.272]]}, "structure_after_r2SCAN": {"cell_angstrom": [10.5, 10.5, 28.0], "elements": "O Si O Si O O Si Si O Si O Si O O O O Si O O O O Si Si O O O Si O O O O O Si O O O O Si O O O O Si O O Si Si Si O O O Si O O Si O O O O O O Si Si O O O O O Si Si Si Si O O O O O Hf O Hf O Hf O O O O Hf O O O Hf O O O Hf Hf O O O O O Hf O O O Hf O O O O O Hf Hf Hf Hf Hf Hf O O Hf O O O O Hf Hf O Hf O O Hf O Hf O O O O Hf Hf Hf O O O O O Na O Na Na Na Na O O Na Na Na", "tags": "110001111000001110101000011001101010100010010100000011001001111111111100121211121111221212211211111221221222122112122122212212122222111122121211111111111111", "positions_angstrom": [[4.039, 5.399, 17.14], [8.258, 1.543, 12.733], [5.775, 4.204, 5.5], [0.482, 7.724, 6.143], [7.397, 4.171, 7.51], [3.121, 4.022, 9.917], [6.236, 1.115, 10.301], [3.488, 7.4, 15.125], [7.758, 3.043, 13.268], [7.151, 4.893, 6.063], [1.87, 5.605, 8.378], [2.647, 4.184, 8.389], [4.549, 8.046, 6.401], [10.038, 4.964, 7.374], [6.823, 2.432, 9.543], [5.721, 4.974, 10.26], [6.144, 6.581, 9.878], [0.224, 9.252, 5.598], [7.466, 7.606, 9.667], [6.677, 8.81, 7.514], [6.93, 1.21, 11.73], [1.114, 0.074, 6.051], [10.056, 5.0, 5.743], [2.691, 8.866, 8.304], [0.391, 0.531, 7.419], [0.866, 5.876, 12.231], [4.36, 4.298, 10.942], [0.072, 7.45, 7.718], [1.223, 1.496, 5.27], [10.191, 6.005, 9.875], [9.767, 1.715, 12.067], [8.544, 4.627, 5.239], [3.561, 1.454, 11.466], [0.797, 4.043, 5.263], [4.254, 2.937, 11.822], [3.434, 2.932, 5.554], [6.776, 10.226, 9.668], [5.918, 7.465, 7.032], [4.088, 4.281, 7.653], [10.306, 6.548, 5.261], [4.607, 7.256, 13.833], [8.363, 1.619, 7.604], [0.286, 5.98, 8.399], [0.299, 3.659, 10.707], [2.669, 10.062, 6.104], [7.997, 4.652, 13.316], [9.507, 0.617, 8.227], [7.537, 9.067, 8.859], [5.611, 6.534, 8.324], [2.092, 7.518, 6.091], [8.942, 9.605, 8.331], [4.738, 3.371, 6.457], [8.214, 0.353, 13.728], [10.088, 1.26, 9.609], [7.131, 2.637, 7.994], [1.788, 3.089, 7.516], [8.829, 5.05, 11.959], [5.706, 2.26, 7.227], [6.842, 6.506, 6.095], [6.515, 5.517, 13.156], [4.586, 1.098, 10.152], [0.892, 2.263, 15.723], [5.214, 6.366, 12.633], [5.578, 7.268, 11.286], [4.0, 5.415, 12.082], [2.463, 8.653, 15.017], [3.787, 0.367, 12.539], [1.928, 1.585, 10.924], [0.292, 2.044, 10.866], [10.331, 5.149, 11.302], [1.808, 2.898, 5.879], [3.081, 8.616, 6.739], [2.165, 8.026, 18.154], [2.05, 9.069, 22.648], [7.078, 2.918, 16.836], [5.55, 9.067, 22.644], [5.545, 7.99, 18.687], [0.287, 6.738, 18.36], [9.072, 7.983, 18.888], [3.801, 2.67, 22.21], [0.065, 0.099, 17.205], [3.871, 1.362, 18.481], [7.43, 0.177, 17.102], [1.805, 3.448, 15.064], [3.803, 4.139, 20.819], [7.302, 4.138, 20.828], [5.543, 4.08, 17.582], [2.059, 6.626, 22.592], [7.396, 8.129, 16.872], [0.3, 4.142, 20.831], [7.3, 2.665, 22.214], [0.039, 8.113, 16.731], [5.559, 0.228, 18.856], [9.05, 6.625, 22.599], [3.871, 6.922, 18.47], [0.163, 1.501, 18.605], [3.661, 10.35, 17.125], [5.584, 10.056, 15.197], [2.018, 5.486, 18.833], [2.054, 3.818, 22.64], [7.304, 1.413, 20.628], [5.648, 9.459, 16.982], [3.808, 6.668, 20.634], [0.292, 1.416, 20.633], [0.256, 5.302, 16.838], [5.553, 5.257, 21.116], [0.298, 9.388, 20.834], [7.303, 6.666, 20.637], [7.162, 5.409, 17.025], [3.799, 9.387, 20.827], [9.048, 3.817, 22.648], [8.906, 4.185, 16.83], [2.264, 4.517, 16.759], [3.802, 7.919, 22.22], [1.762, 9.561, 16.704], [0.3, 7.921, 22.227], [9.05, 5.258, 21.124], [2.021, 0.561, 19.003], [5.551, 1.374, 22.58], [7.3, 7.918, 22.224], [3.799, 1.413, 20.628], [8.981, 0.257, 19.067], [7.302, 9.385, 20.83], [5.552, 6.623, 22.593], [8.98, 9.326, 17.455], [0.299, 2.67, 22.218], [5.604, 2.698, 18.978], [5.551, 10.501, 21.111], [0.302, 6.668, 20.642], [9.048, 9.069, 22.652], [2.049, 10.505, 21.117], [5.548, 3.816, 22.64], [7.298, 6.818, 18.518], [9.821, 2.679, 15.678], [8.608, 5.124, 14.719], [9.066, 5.48, 18.81], [2.048, 1.378, 22.584], [9.048, 10.505, 21.118], [7.322, 1.614, 18.504], [2.053, 5.258, 21.118], [3.807, 2.929, 17.172], [9.046, 1.375, 22.591], [9.081, 2.785, 18.398], [5.624, 5.476, 19.065], [1.534, 0.824, 15.408], [0.275, 6.554, 14.709], [1.231, 2.694, 17.367], [6.027, 9.95, 13.086], [3.589, 0.417, 14.678], [2.709, 0.503, 8.758], [7.104, 1.342, 15.261], [2.589, 6.047, 15.197], [4.45, 7.718, 16.404], [2.074, 7.687, 10.169], [2.303, 4.649, 13.351], [6.836, 6.749, 15.234]]}, "run_times": ["melt and quench of 2 cells with the learned potential PET-MAD, 64 runs (156 atoms): 2,113 to 5,849 s each on 4 vCPUs (AMD EPYC, Intel Xeon).", "r²SCAN relaxation, 127 runs (156 atoms): 108 to 734 s each on 16 vCPUs (AMD EPYC, Intel Xeon).", "HSE06 single point, 4 runs (156 atoms): 373 to 751 s each on 16 vCPUs (AMD EPYC, Intel Xeon)."]}